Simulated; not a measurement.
{"formula": "LaV2Al20", "space_group": "Fd-3m", "property": "sound speeds, the Debye temperature, and rough estimates of the thermal conductivity", "method": {"name": "Christoffel's equation for sound, starting from the crystal as relaxed in rev-vdW-DF2", "program": "VASP 6.6.1", "run_in": "rev-vdW-DF2", "by_quantity": ["Debye temperature, longitudinal speed of sound, transverse speed of sound: rev-vdW-DF2, from the elastic constants"], "in_general": "The elastic constants, from strained cells in the ground state's own method, give the speeds and the Debye temperature. Cahill's model gives the conductivity of a glass, and Slack's formula a rough one for the crystal, with no scattering calculated and the anharmonicity guessed from Poisson's ratio. In our test on 51 measured crystals, with r²SCAN's elastic constants, Slack's was typically off by a factor of 2.6, either way. The ground state's own program gives the stresses. Our own scripts fit the elastic constants to them, and apply the published formulas."}, "structure": {"origin_choice": 2, "cell": {"a": 14.568}, "sites": [["La", "8a", 0.125, 0.125, 0.125], ["V", "16d", 0.5, 0.5, 0.5], ["Al", "16c", 0, 0, 0], ["Al", "48f", 0.4869, 0.125, 0.125], ["Al", "96g", 0.0586, 0.0586, 0.3262]], "relaxed_in": "rev-vdW-DF2", "starting_structure": "a measured one from the Crystallography Open Database"}, "values": {"longitudinal_sound_speed_of_a_polycrystal_in_km/s": 7.07, "shear_sound_speed_of_a_polycrystal_in_km/s": 4.21, "Debye_mean_of_the_sound_speeds_in_km/s": 4.66, "highest_sound_speed_in_any_direction_in_km/s": 7.17, "lowest_sound_speed_in_any_direction_in_km/s": 4.04, "acoustic_impedance_of_a_polycrystal_in_MRayl": 23.7, "Debye_temperature_from_the_elastic_constants_in_K": 542, "least_lattice_thermal_conductivity_at_300_K_by_Cahill's_model_in_W/(m_K)": 1.09, "lattice_thermal_conductivity_at_300_K_by_Slack's_formula_in_W/(m_K)": null}, "notes_on_the_results": {"notes": ["Sound, from the elastic constants by VASP's rev-vdW-DF2: in a polycrystal 7.07 km/s lengthwise and 4.21 in shear, from a bulk modulus of 88.6 GPa, a shear modulus of 59.5 GPa and a density of 3.35 g/cm³. Its acoustic impedance is 23.7 MRayl.", "The three waves' speeds in km/s are 6.94, 4.33 and 4.33 along a. Over all directions they range from 4.04 to 7.17.", "Debye temperature: 542 K, from a mean speed of 4.66 km/s, which is over the single crystal's directions and weights the slowest waves most.", "Cahill's model gives 1.09 W/(m K) at 300 K for the conductivity that its lattice would have as a glass, which is roughly the least that it could have.", "In rev-vdW-DF2 it is a metal, whose electrons carry and scatter heat, so Slack's estimate is left out."]}, "run_times": {"this_calculation": ["The learned potential PET-OMat, finite-difference Hessian to precondition DFT's relaxation, 2 runs (46 atoms): 11 to 12 s each on 4 vCPUs (Intel Xeon).", "VASP, rev-vdW-DF2 relaxation in a fixed cell for the elastic constants, 2 runs (46 atoms, 6×6×6 k-mesh, 3 steps): 33 to 42 min each on 32 vCPUs (AMD EPYC).", "Together these used 40 vCPU-hours."]}}